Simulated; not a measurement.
{"formula": "CsBi2", "space_group": "Fd-3m", "property": "relaxed structure and ground state", "method": {"name": "revPBE+D3", "program": "dft", "in_general": "The crystal is relaxed with density functional theory in a plane-wave PAW code, using revPBE+D3, with spin. That is revPBE, a GGA functional, with the D3(BJ) correction for dispersion forces. DFT starts from a learned potential's guess (PET-MAD or PET-OMat) where that lies near the starting structure, and from the starting structure too where the guess goes far. A few collinear magnetic orders are tried wherever a moment survives, and the relaxation keeps the starting symmetry unless such an order lowers it. All this is at 0 K, for perfectly ordered crystals, without zero-point energy, spin–orbit coupling or a Hubbard U."}, "structure": {"origin_choice": 2, "cell": {"a": 9.659}, "sites": [["Cs", "8a", 0.125, 0.125, 0.125], ["Bi", "16d", 0.5, 0.5, 0.5]], "relaxed_in": "revPBE+D3", "starting_structure": "a calculated one from the Materials Project", "before_relaxation": {"space_group": "Fd-3m", "origin_choice": 2, "cell": {"a": 9.759}, "sites": [["Cs", "8a", 0.125, 0.125, 0.125], ["Bi", "16d", 0.5, 0.5, 0.5]]}}, "values": {"volume_Å3_per_atom": 37.55, "density_g_per_cm3": 8.12, "formation_energy_eV_per_atom": -0.28, "band_gap_eV": 0.0, "magnetic_order": "none"}, "notes_on_the_results": {"notes": ["Relaxed CsBi₂: space group Fd-3m, 6 atoms in the primitive cell, 37.55 Å³ per atom, 8.12 g/cm³", "Neighbours: Cs has 12 Bi at 4.00 Å and 4 Cs at 4.18 Å. Bi has 6 Bi at 3.41 Å and 6 Cs at 4.00 Å.", "Formation energy: −0.280 eV per atom, from bcc Cs (space group Im-3m) and rhombohedral Bi (space group R-3m).", "Magnetism: no moments. No lower state came from starting with parallel or opposed spins.", "Band gap (revPBE+D3): none, so it is a metal. The density of states at the Fermi level, averaged over about 0.1 eV, is 0.46 per eV per atom."]}, "run_times": {"this_calculation": ["revPBE+D3 single point, 8 runs: from 3 s (6 atoms, 5×5×5 k-mesh, spin-polarised, light settings) to 15 s (12 atoms, 108 k-points, spin-polarised, light settings) on 4 vCPUs (AMD EPYC), summing to 49 s.", "revPBE+D3 relaxation, 2 runs (6 atoms, 4 steps): 6 s (6×6×6 k-mesh) and 7 s (432 k-points) on 4 vCPUs (AMD EPYC).", "revPBE+D3 single point with band energies, 2 runs (6 atoms, bands at 45 k-points): 5 s (432 k-points) and 6 s (6×6×6 k-mesh) on 4 vCPUs (AMD EPYC).", "s-dftd3, D3 dispersion energies at several volumes (6 atoms): 2 s on 4 vCPUs (AMD EPYC).", "Together these used 5.0 vCPU-minutes."]}}